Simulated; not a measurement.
{"formula": "Hg2Cr2O8·H2O", "space_group": "C2/c", "property": "refractive index and optical absorption", "method": {"name": "r²SCAN+rVV10 by independent particles, moved to HSE06's gap, without excitons, local fields, phonons or spin–orbit coupling", "program": "dft", "known_error": "In our tests on 54 crystals with direct gaps over 1.2 eV, it missed the refractive index measured below the gap by 3% on average, while Abbe numbers were about a quarter too high, and absorption near the edge was often only half the measured."}, "notes": ["Local fields would lower the index and the absorption most for light polarised perpendicular to its chains. If p, d or f levels of Hg form a band edge, spin–orbit coupling mixes them, which can brighten a weak or forbidden transition, though not one that parity forbids, and can shrink the spread between polarisations.", "The chromate ion also absorbs light below this gap, by an excitation within the ion, so the gap is no edge of absorption. The onsets and the Abbe number are then too high, and the index too low.", "The onsets share the error of HSE06's gap. We have no test on chromates, and in our tests on 35 oxides of other early transition metals with wide gaps, HSE06 lay 1.0 eV above the measured edge of absorption on average.", "Coordinates of k are in the reciprocal axes of the conventional cell.", "The remaining notes are on the crystal's structure and ground state.", "The gap in r²SCAN+rVV10 is typically 20 to 30% too narrow, by our tests."], "values": {"refractive_index_at_long_wavelengths": 2.16, "electronic_permittivity": 4.67, "refractive_index_at_589_nm": 2.26, "refractive_index_at_589_nm_by_polarisation": {"along b": 2.22, "at 7° from c": 2.22, "nearly perpendicular to the bc plane": 2.34}, "birefringence_at_long_wavelengths": 0.114, "birefringence_at_589_nm": 0.122, "abbe_number": 15, "onset_of_direct_absorption_at_1_per_μm_eV": 3.53, "onset_above_band_gap_eV": 0.08, "onset_of_direct_absorption_at_10_per_μm_eV": 3.72, "direct_absorption_at_589_nm_per_μm": 0, "efficiency_of_an_ideal_solar_cell_0.5_μm_thick_by_direct_absorption_percent": 1.1}, "structure": {"cell": {"a": 11.892, "b": 5.113, "c": 13.065, "beta": 108.53}, "sites": [["Hg", "8f", 0.1245, 0.2245, 0.3743], ["Cr", "8f", 0.1489, 0.3068, 0.0983], ["O", "4e", 0, 0.8538, 0.25], ["O", "8f", 0.049, 0.3617, 0.1651], ["O", "8f", 0.0857, 0.1701, 0.9847], ["O", "8f", 0.2008, 0.4001, 0.573], ["O", "8f", 0.2458, 0.3742, 0.8302], ["H", "8f", 0.0325, 0.264, 0.708]], "relaxed_in": "r²SCAN+rVV10", "starting_structure": "a measured one from the Crystallography Open Database"}, "ground_state": {"method": "r²SCAN+rVV10", "program": "dft", "energy_above_hull_meV_per_atom": 1, "magnetic_order": "none"}, "notes_on_the_results": {"notes": ["Every transition is moved up by 1.08 eV, which makes the least direct gap 3.50 eV, as in HSE06. The band gap in HSE06 is 3.45 eV, and without phonons nothing is absorbed between the two.", "The transition across r²SCAN+rVV10's least direct gap, at a point near k = (0.45, 0.45, −0.22), is weak: its Kane energy 2|p|²/m is 0.04 eV, as a mean over polarisations. The first transition at that point whose mean Kane energy is 1 eV or more lies 2.70 eV higher.", "Some polarisation reaches 1 per μm at 3.50 eV, and at 3.61 eV all of them do, a spread of 0.10 eV. The first polarisation lies perpendicular to the bc plane and the last along b, 90° apart.", "Up to 11 eV, the mean ε₂, smoothed by 0.1 eV, has peaks of 4.6 at 4.8 eV and 6.1 at 7.6 eV."]}, "run_times": {"this_property": ["HSE06 single point with band energies (30 atoms, 30 k-points, bands at 8 k-points): 52 s on 16 vCPUs (AMD EPYC).", "r²SCAN+rVV10 single point with independent-particle optics (30 atoms, 48 k-points, 24-point k-mesh for the optics, 228 bands, k·p interpolation between the k-points): 40 s on 16 vCPUs (AMD EPYC).", "r²SCAN+rVV10 single point with independent-particle optics (30 atoms, 48 k-points, 1 k-point for the optics, 62 empty bands): 29 s on 16 vCPUs (AMD EPYC).", "Together these used 32 vCPU-minutes."]}}